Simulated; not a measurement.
{"formula": "Y3CuGeSe7", "space_group": "P6_3", "property": "phonon spectrum", "method": {"name": "harmonic phonons by finite displacements in r²SCAN", "program": "The DFT code for the forces and phonopy 4.13 for the interpolation, with our own scripts for the force constants and sums", "known_error": "In our tests of r²SCAN on insulators without moments, the highest optical frequency at Γ, without any longitudinal shift, was typically 1.3% from the measured one (91 crystals) and the entropy at 298 K 1.2% (62), with nine in ten within about 6 and 4%, but one soft polar mode was 30% too low."}, "notes": ["The force constants are from frozen waves at 4 distinct wavevectors, on a superlattice that is at least 12 Å across.", "The LO–TO splitting is from Born charges and ε∞ found by perturbation theory with r²SCAN.", "The optical frequencies at Γ are without the shift of the longitudinal modes.", "The sums over the modes are given whether or not the crystal survives to each temperature, and leave out anharmonicity and thermal expansion.", "An instability between the calculated wavevectors could be missed, as could a weak one to a uniform strain.", "The Debye temperature is that of a Debye spectrum with the same mean frequency, and can lie far from the usual one, which rests on the sound waves.", "The dispersion's lines are in the reciprocal axes of the conventional cell, and run from Γ up to the wave that doubles the primitive cell. A point with * is interpolated, which is least sure for the lowest branches, and can make a real mode imaginary. At ζ = 0 the longitudinal modes have their shift for that direction.", "The remaining notes are on the crystal's structure and ground state.", "r²SCAN puts Cu's and Ag's filled d levels too high, so such a compound's gap is typically 0.6 to 1.1 eV too narrow, and can close."], "values": {"has_imaginary_modes": false, "highest_frequency_cm-1": 303, "optical_frequencies_at_gamma_cm-1": [43, 59, 67, 67, 67, 76, 76, 80, 80, 80, 84, 85, 85, 91, 91, 96, 96, 97, 97, 100, 103, 103, 107, 107, 122, 128, 128, 130, 130, 132, 135, 137, 137, 137, 137, 137, 138, 149, 149, 152, 152, 155, 157, 166, 166, 167, 170, 172, 172, 180, 181, 183, 183, 185, 185, 190, 199, 208, 211, 239, 239, 240, 240, 272, 272, 281, 281, 295, 298], "highest_longitudinal_frequency_at_gamma_cm-1": 303, "frequencies_at_zone_boundary_cm-1": {"M": [39, 39, 43, 44, 58, 65, 67, 69, 70, 73, 74, 76, 79, 79, 84, 88, 92, 93, 95, 96, 98, 100, 102, 106, 106, 111, 113, 115, 120, 121, 125, 126, 129, 131, 137, 138, 138, 141, 142, 144, 146, 146, 149, 150, 153, 158, 164, 167, 169, 169, 171, 173, 180, 182, 185, 189, 191, 195, 205, 208, 208, 211, 240, 240, 241, 241, 272, 279, 281, 283, 296, 297], "A": [43, 43, 49, 49, 58, 58, 61, 61, 61, 61, 71, 71, 84, 84, 85, 85, 85, 85, 93, 93, 93, 93, 103, 103, 110, 110, 111, 111, 123, 123, 124, 124, 125, 125, 141, 141, 147, 147, 151, 151, 157, 157, 158, 158, 160, 160, 172, 172, 174, 174, 175, 175, 180, 180, 188, 188, 191, 191, 195, 195, 214, 214, 240, 240, 240, 240, 277, 277, 278, 278, 302, 302], "L": [45, 45, 48, 48, 59, 59, 62, 62, 70, 70, 75, 75, 76, 76, 85, 85, 88, 88, 94, 94, 95, 95, 100, 100, 103, 103, 113, 113, 121, 121, 130, 130, 137, 137, 139, 139, 143, 143, 146, 146, 152, 152, 155, 155, 161, 161, 168, 168, 172, 172, 177, 177, 183, 183, 186, 186, 193, 193, 197, 197, 214, 214, 240, 240, 240, 240, 277, 277, 278, 278, 301, 301]}, "dispersion_cm-1": {"(ζ, 0, 0)": {"ζ = 0": [0, 0, 0, 43, 59, 67, 67, 67, 77, 77, 80, 80, 80, 84, 85, 85, 91, 91, 96, 97, 97, 100, 100, 103, 103, 107, 109, 122, 128, 128, 130, 130, 132, 135, 137, 137, 137, 137, 137, 138, 149, 150, 152, 152, 155, 157, 166, 166, 167, 170, 172, 180, 181, 181, 183, 185, 185, 190, 199, 208, 211, 218, 239, 239, 240, 241, 272, 281, 281, 281, 295, 298], "ζ = 1/4*": [22, 23, 39, 45, 58, 61, 66, 68, 70, 74, 77, 78, 80, 85, 87, 89, 91, 93, 94, 95, 99, 101, 102, 102, 104, 108, 109, 121, 124, 126, 126, 129, 130, 133, 134, 137, 138, 140, 140, 142, 147, 149, 150, 152, 154, 157, 165, 166, 167, 170, 172, 173, 180, 183, 184, 186, 192, 192, 201, 208, 210, 215, 239, 240, 240, 241, 272, 280, 281, 282, 296, 298], "ζ = 1/2": [39, 39, 43, 44, 58, 65, 67, 69, 70, 73, 74, 76, 79, 79, 84, 88, 92, 93, 95, 96, 98, 100, 102, 106, 106, 111, 113, 115, 120, 121, 125, 126, 129, 131, 137, 138, 138, 141, 142, 144, 146, 146, 149, 150, 153, 158, 164, 167, 169, 169, 171, 173, 180, 182, 185, 189, 191, 195, 205, 208, 208, 211, 240, 240, 241, 241, 272, 279, 281, 283, 296, 297]}, "(ζ, ζ, 0)": {"ζ = 0": [0, 0, 0, 43, 59, 67, 67, 67, 77, 77, 80, 80, 80, 84, 85, 85, 91, 91, 96, 97, 97, 100, 100, 103, 103, 107, 109, 122, 128, 128, 130, 130, 132, 135, 137, 137, 137, 137, 137, 138, 149, 150, 152, 152, 155, 157, 166, 166, 167, 170, 172, 180, 181, 181, 183, 185, 185, 190, 199, 208, 211, 218, 239, 239, 240, 241, 272, 281, 281, 281, 295, 298], "ζ = 1/3*": [41, 49, 49, 49, 54, 54, 58, 71, 73, 73, 76, 76, 78, 82, 85, 85, 90, 90, 93, 99, 99, 99, 108, 108, 108, 112, 113, 113, 118, 118, 124, 127, 127, 133, 136, 136, 137, 139, 145, 145, 145, 148, 148, 152, 154, 154, 166, 166, 168, 171, 173, 173, 178, 182, 182, 191, 195, 201, 201, 206, 208, 208, 240, 240, 241, 241, 273, 280, 280, 282, 297, 297], "ζ = 1/2": [39, 39, 43, 44, 58, 65, 67, 69, 70, 73, 74, 76, 79, 79, 84, 88, 92, 93, 95, 96, 98, 100, 102, 106, 106, 111, 113, 115, 120, 121, 125, 126, 129, 131, 137, 138, 138, 141, 142, 144, 146, 146, 149, 150, 153, 158, 164, 167, 169, 169, 171, 173, 180, 182, 185, 189, 191, 195, 205, 208, 208, 211, 240, 240, 241, 241, 272, 279, 281, 283, 296, 297]}, "(0, 0, ζ)": {"ζ = 0": [0, 0, 0, 43, 59, 67, 67, 69, 77, 77, 80, 80, 80, 84, 85, 85, 91, 91, 96, 96, 97, 97, 100, 103, 103, 107, 107, 122, 128, 128, 130, 130, 135, 135, 137, 137, 137, 137, 137, 149, 149, 152, 152, 152, 157, 164, 166, 166, 170, 172, 172, 176, 180, 183, 183, 184, 185, 185, 190, 207, 211, 213, 239, 239, 240, 240, 272, 272, 281, 281, 298, 303], "ζ = 1/4*": [30, 32, 43, 55, 58, 58, 61, 62, 66, 71, 73, 73, 75, 81, 84, 85, 85, 86, 94, 96, 97, 97, 103, 106, 109, 109, 110, 121, 123, 124, 124, 128, 128, 129, 137, 140, 140, 143, 147, 148, 150, 156, 159, 161, 161, 163, 164, 167, 172, 174, 175, 176, 181, 182, 182, 184, 187, 189, 192, 202, 212, 215, 239, 239, 240, 240, 274, 275, 280, 281, 300, 303], "ζ = 1/2": [43, 43, 49, 49, 58, 58, 61, 61, 61, 61, 71, 71, 84, 84, 85, 85, 85, 85, 93, 93, 93, 93, 103, 103, 110, 110, 111, 111, 123, 123, 124, 124, 125, 125, 141, 141, 147, 147, 151, 151, 157, 157, 158, 158, 160, 160, 172, 172, 174, 174, 175, 175, 180, 180, 188, 188, 191, 191, 195, 195, 214, 214, 240, 240, 240, 240, 277, 277, 278, 278, 302, 302]}}, "density_of_states": {"bin_width_cm-1": 20, "percent_of_modes": [0, 1, 7, 10, 12, 9, 11, 13, 10, 9, 4, 2, 3, 4, 3, 1]}, "mean_frequency_cm-1": 145, "mean_frequency_by_element_cm-1": {"Y": 125, "Cu": 137, "Ge": 207, "Se": 146}, "debye_temperature_of_the_mean_frequency_K": 278, "widest_gap_cm-1": 31, "branch_groups": [{"branches": 62, "range_cm-1": [0, 218], "kinetic_energy_percent": {"Se": 61, "Y": 29}}, {"branches": 4, "range_cm-1": [239, 241], "kinetic_energy_percent": {"Cu": 53, "Se": 45}}, {"branches": 4, "range_cm-1": [272, 283], "kinetic_energy_percent": {"Ge": 56, "Se": 42}}, {"branches": 2, "range_cm-1": [295, 303], "kinetic_energy_percent": {"Ge": 61, "Se": 38}}], "zero_point_energy_meV_per_atom": 26.9, "vibrational_free_energy_meV_per_atom": {"50 K": 26, "100 K": 21, "200 K": -1, "298 K": -35, "600 K": -181, "1000 K": -435}, "vibrational_entropy_J_per_K_mol_atoms": {"50 K": 4.8, "100 K": 14.1, "200 K": 28.1, "298 K": 37.4, "600 K": 54.4, "1000 K": 67.0}, "isochoric_heat_capacity_J_per_K_mol_atoms": {"50 K": 9.1, "100 K": 17.4, "200 K": 22.5, "298 K": 23.8, "600 K": 24.6, "1000 K": 24.8}, "isochoric_specific_heat_at_298_K_J_per_g_K": 0.299, "mean_on_site_force_constant_N_per_m": {"Y": 94, "Cu": 94, "Ge": 222, "Se": 115}, "rms_displacement_along_one_axis_at_298_K_Å": {"Y": 0.103, "Cu": 0.13, "Ge": 0.09, "Se": 0.096}, "rms_displacement_along_one_axis_at_0_K_Å": {"Y": 0.043, "Cu": 0.053, "Ge": 0.04, "Se": 0.043}, "rms_displacement_by_axis_at_298_K_Å": {"Y": {"c": 0.114, "perpendicular to c": 0.097}, "Cu": {"c": 0.175, "perpendicular to c": 0.1}, "Ge": {"c": 0.082, "perpendicular to c": 0.093}, "Se": {"c": 0.103, "perpendicular to c": 0.093}}}, "structure": {"cell": {"a": 10.267, "c": 6.18}, "sites": [["Y", "6c", 0.1406, 0.3573, 0], ["Cu", "2a", 0, 0, 0.4282], ["Ge", "2b", "1/3", "2/3", 0.5832], ["Se", "2b", "1/3", "2/3", 0.2038], ["Se", "6c", 0.0938, 0.5724, 0.7456], ["Se", "6c", 0.1064, 0.2615, 0.4491]], "relaxed_in": "r²SCAN", "starting_structure": "a calculated one from the Materials Project"}, "ground_state": {"method": "r²SCAN", "program": "dft", "energy_above_hull_meV_per_atom": 9, "magnetic_order": "none"}, "notes_on_the_results": {"notes": ["The zone's boundary is listed only where a wave doubles the cell. The softest mode there has 54% of its kinetic energy on Se and 33% on Y."]}, "run_times": {"this_property": ["r²SCAN single point (24 atoms, 72 k-points): 71 s on 4 vCPUs (AMD EPYC).", "r²SCAN single point, 109 runs: from 34 s (24 atoms, 72 k-points) to 1.7 min (48 atoms, 36 k-points) on 16 vCPUs, summing to 2.3 h.", "r²SCAN DFPT permittivity and Born charges with their ground state (24 atoms, 45 k-points, further k-points of its own for the field's response): 85 s on 16 vCPUs (AMD EPYC).", "phonopy, phonon spectrum and thermal properties from given force constants (24 atoms): 6 s on 4 vCPUs (AMD EPYC).", "phonopy, phonon density of states from given force constants (24 atoms): 4 s on 4 vCPUs (AMD EPYC).", "phonopy, phonon dispersion from given force constants (24 atoms): 3 s on 4 vCPUs (AMD EPYC).", "Together these used 37 vCPU-hours."]}}